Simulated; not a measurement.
{"formula": "Tl2CdMnF6", "space_group": "Fm-3m", "property": "band gap", "method": {"name": "HSE06, without phonons or spin–orbit coupling, but for the values that name the coupling", "program": "dft", "known_error": "In our tests on 44 magnetic insulators of 3d metals, HSE06 missed the measured gap, mostly an edge of absorption, by 0.7 eV on average, and was usually too wide."}, "notes": ["Whether the gap is direct is judged in the zone of the magnetic cell, which is twice as large as the crystal's primitive cell and folds its bands.", "Excitations within a partly filled d shell can absorb light far below this gap.", "That is with the moments along c, and is only an estimate, since a magnet's band edges may be other states in the two methods.", "The remaining notes are on the crystal's structure and ground state.", "r²SCAN+U can choose the wrong magnetic order, or give one to a crystal that really has none."], "structure": {"cell": {"a": 8.646}, "sites": [["Tl", "8c", 0.25, 0.25, 0.25], ["Cd", "4a", 0, 0, 0], ["Mn", "4b", 0.5, 0.5, 0.5], ["F", "24e", 0.2567, 0, 0]], "relaxed_in": "r²SCAN+U (U = 1.7 eV on Mn)", "starting_structure": "a calculated one from the Alexandria database"}, "values": {"band_gap_eV": 3.41, "gap_type": "indirect", "least_direct_gap_eV": 3.49, "band_gap_with_spin_orbit_eV": 3.25, "sizes_of_the_largest_moments_within_atomic_spheres_μB": {"Mn": 4.25}}, "ground_state": {"method": "r²SCAN+U", "program": "dft", "energy_above_hull_meV_per_atom": 0, "band_gap_eV": 2.45, "band_gap_with_spin_orbit_eV": 2.28, "magnetic_order": "antiferromagnetic"}, "notes_on_the_results": {"notes": ["The gap with spin–orbit coupling is HSE06's, less the 0.16 eV that the coupling takes from the gap in r²SCAN+U on this structure."]}, "run_times": {"this_property": ["HSE06 single point with band energies (20 atoms, 32 k-points, bands at 2 k-points, spin-polarised): 32 s on 16 vCPUs (Intel Xeon)."]}}